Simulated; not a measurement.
{"film": "amorphous Ga–Zn oxide (Ga:Zn = 2:1)", "defect": "one H in an oxygen vacancy", "method": "Plane-wave PAW DFT in VASP 6.6.1, with the potentials In_d, Ga_d_GW, Zn, O and H, at 450 eV, in a periodic amorphous cell of about 72 metal atoms, made self-consistent at the one k-point (¼, ¼, ¼). Each run begins with a rough one in PBEsol, which in a charged cell gives a BRMIX warning, as it starts from neutral atoms. Every run is a single point at a structure that r²SCAN relaxed in our DFT code, in a cell that a learned potential had quenched. A defect's structure is a minimum from a search about one site. It needn't be the lowest there, nor its charge the stable one. The cell has one defect for about 100 O, and a uniform background cancels any charge. Its O are matched to the perfect film's by the least movement, which also names any vacant site, and a distance from the defect is from the nearest of that site and its H. r²SCAN and LAK are meta-GGAs, and HSE06 is a screened hybrid. A quadrupole coupling, as NMR sees it, is C_Q = eQV_zz/h, where V_zz is the largest principal value in size of the electric field gradient at the nucleus, with the atoms at rest and no spin. η is that tensor's asymmetry, from 0 to 1, and near 1 the sign of C_Q means little. Q is 2.85783 for ²H, −25.58 for ¹⁷O, 772 for ¹¹⁵In, 107 for ⁷¹Ga and 122 for ⁶⁷Zn, in mb (Pyykkö, Mol. Phys. 116, 1328, 2018), the last good to 8%. The cores are frozen, so their polarisation is left out. The atoms described are any H, any hydroxyl's O, the nearest metal to any H on metal and, where electrons are trapped, the nearby metal or pair of metals whose spheres gain most s electrons in r²SCAN. Beside an H, those must also match the metals that hold the electrons in our DFT code. If that leaves no O or no metal, the most changed one is added, which is that within 4 Å whose 1s level the defect moves most, up or down. In, Ga and Zn count as bonded to O within 2.65, 2.35 and 2.5 Å, and to H within 2.45, 2.2 and 2.25, and H to O within 1.3.", "film's_making": "The film is modelled by 8 cubic, periodic and stoichiometric cells of 168 atoms, with no surface and no hydrogen of their own. A learned potential cooled each from a melt, at 10 K/ps from 1,900 to 700 K, at no pressure. r²SCAN relaxed the cells to zero pressure, though a cube keeps a shear stress of about 1 GPa, and aged them: it put a vacancy (neutral, and +2) or a proton at each O, or a hydride beside each metal atom, relaxed, undid that and relaxed again, and kept any form that was over 0.04 eV lower with no O–O or metal–metal bond. A wider search can still find lower ones. A sputtered or ALD film isn't made so, and its structure may differ.", "known_errors": "Against PySCF's r²SCAN with all electrons in 11 small molecules, the gradients at In, Ga and Zn were on average 10 to 12% too small with the usual potentials, and 2 to 4% with semicore ones, which free the next s and p shells. With either they were about 4% too small at O, and 3% too large at H. In four cells of amorphous InGaZnO₄, semicore potentials raised In's by 10%, Ga's by 9% and Zn's by 4%. No value here is corrected for that. In five defects' cells with the usual potentials, a cutoff of 600 eV or four k-points moved an element's in r²SCAN by under 1% on average. No larger cell was tried, and no second code has repeated a film.", "lab_check": "Against seven measured couplings of Zn, Ga and O in crystalline oxides and hydroxides, r²SCAN's median miss was 20%, which misses our bar of 15%, LAK's 20% and HSE06's 18%. r²SCAN's were 20 to 26% too small at three Ga, 43% at the one Zn, and up to 17% too large at three O. With semicore potentials, which we tried afterwards, its median miss was 18%. We found none at In or H, or in a film.", "series": "Quadrupole couplings: single H atoms in oxygen vacancies in amorphous Ga–Zn oxide (Ga:Zn = 2:1)", "cell": {"name": "cell 7, site 112", "atoms_with_no_defect": "Ga48 Zn24 O96", "side_Å": 12.9, "film's_density_g/cm³": 5.08}, "charge": "−1", "hydrogen_is": "H on metal", "metals_about_the_vacant_site_in_the_perfect_film": "Ga2Zn", "atoms_within_4_Å_of_the_defect_or_described_below,_by_their_numbers_in_this_cell,_xyz_in_Å": "the vacant site: -0.70 -0.24 0.46; H 167: 0.00 0.00 0.00; Ga 41: 0.55 -1.51 0.27; Zn 51: -1.13 0.70 -0.97; O 166: -1.39 -0.60 2.11; Ga 13: -2.92 -0.87 0.96; O 86: -2.95 0.25 -0.59; O 87: 1.56 -0.83 1.84; O 107: -0.27 -2.18 -1.43; O 122: 2.23 -1.52 -0.54; O 106: -0.27 0.46 -2.71; O 108: -1.13 2.53 -0.41; O 91: -0.16 -2.89 1.33; Ga 36: 0.86 0.54 2.86; Ga 38: 0.36 2.92 0.53; O 161: 0.44 2.17 2.18; Ga 8: 0.35 -1.23 -2.90; Ga 34: -0.34 -2.08 3.08; O 137: -2.99 -2.50 -0.12; O 164: 1.86 2.74 -0.51; Ga 42: 3.37 -1.18 0.83; Zn 48: -2.43 -0.10 3.72; O 82: 0.00 -0.49 4.17; Zn 55: -4.78 -0.98 2.43", "about_this_form": ["A wider search in r²SCAN has since found a lower form at this site and charge.", "In r²SCAN this form's highest filled level lies over the conduction edge or within 0.3 eV of it, so in a larger cell the band may take its electrons.", "Its H is bonded as at charge +1, and metals nearby trap the two further electrons. Except in Ga-rich films with no In, such forms nearly always lie over their site's form at +1 in HSE06, even with the Fermi level at the conduction edge."], "nuclei": [{"nucleus": "²H of atom 167", "is": "an H on metal", "neighbours_(and_how_many_O_each_metal_has)": "Ga at 1.63 Å (4 O), Zn at 1.65 Å (3 O); nearest O at 2.55 and 2.60 Å", "C_Q_MHz": {"r²SCAN": 0.093, "LAK": 0.096, "HSE06": 0.096}, "η": {"r²SCAN": 0.26, "LAK": 0.26, "HSE06": 0.26}}, {"nucleus": "¹⁷O of atom 82", "is": "the most changed O within 4 Å", "neighbours_(and_how_many_O_each_metal_has)": "Ga at 1.81 Å (4 O), Ga at 1.87 Å (4 O), Ga at 1.95 Å (5 O)", "from_the_defect_Å": 3.78, "in_the_perfect_film": "Ga at 1.89 Å (4 O), Ga at 1.91 Å (4 O), Ga at 1.92 Å (4 O), Zn at 2.41 Å (4 O)", "moved_from_there_Å": 0.33, "in_the_perfect_film_in_r²SCAN": {"C_Q_MHz": 3.44, "η": 0.54}, "C_Q_MHz": {"r²SCAN": 4.58, "LAK": 4.35, "HSE06": 4.75}, "η": {"r²SCAN": 0.68, "LAK": 0.69, "HSE06": 0.69}}, {"nucleus": "⁷¹Ga of atom 41", "is": "the nearest metal to an H on metal", "neighbours": "O at 1.87, 1.88, 1.99 and 2.00 Å; H at 1.63 Å; nearest metal Ga at 2.89 Å", "from_the_defect_Å": 1.63, "in_the_perfect_film": "O at 1.84, 1.88, 1.91, 1.97 and 2.02 Å; nearest metal Ga at 2.94 Å", "moved_from_there_Å": 0.07, "in_the_perfect_film_in_r²SCAN": {"C_Q_MHz": -17.4, "η": 0.55}, "C_Q_MHz": {"r²SCAN": -7.6, "LAK": -7.8, "HSE06": -7.8}, "η": {"r²SCAN": 0.37, "LAK": 0.4, "HSE06": 0.39}}, {"nucleus": "⁷¹Ga of atom 13", "is": "a metal with a share of the trapped electrons", "neighbours": "O at 1.91, 1.93 and 1.96 Å; nearest metal Zn at 2.37 Å", "from_the_defect_Å": 2.37, "in_the_perfect_film": "O at 1.79, 1.86, 1.86 and 1.88 Å; nearest metal Zn at 2.72 Å", "moved_from_there_Å": 0.62, "s_electrons_gained_in_r²SCAN": 0.14, "in_the_perfect_film_in_r²SCAN": {"C_Q_MHz": 18.6, "η": 0.62}, "C_Q_MHz": {"r²SCAN": 16.4, "LAK": 17.0, "HSE06": 17.6}, "η": {"r²SCAN": 0.8, "LAK": 0.87, "HSE06": 0.89}}, {"nucleus": "⁶⁷Zn of atom 55", "is": "a metal with a share of the trapped electrons", "neighbours": "O at 1.93, 1.97 and 2.16 Å; nearest metal Ga at 2.37 Å", "from_the_defect_Å": 4.59, "in_the_perfect_film": "O at 1.92, 1.95, 1.98 and 2.06 Å; nearest metal Zn at 2.82 Å", "moved_from_there_Å": 0.26, "s_electrons_gained_in_r²SCAN": 0.1, "in_the_perfect_film_in_r²SCAN": {"C_Q_MHz": 16.6, "η": 0.37}, "C_Q_MHz": {"r²SCAN": 13.5, "LAK": 13.8, "HSE06": 14.2}, "η": {"r²SCAN": 0.64, "LAK": 0.67, "HSE06": 0.69}}], "other_atoms_within_4_Å": {"columns": "the atom (and its neighbours), its distance from the defect in Å, C_Q in MHz in the perfect film in r²SCAN, the same here in r²SCAN, LAK and HSE06, and η here in r²SCAN", "rows": ["Zn 51 (3 O and 1 H, was 4 O) 1.65 16.1 13.7 13.5 13.9 0.90", "O 166 (Ga2Zn, was GaZn2) 1.83 -4.41 3.28 3.06 3.32 0.63", "O 86 (Ga2Zn) 2.53 5.18 5.30 4.96 5.47 0.70", "O 87 (Ga3) 2.55 -3.91 4.09 3.86 4.22 0.79", "O 107 (Ga3) 2.62 5.71 5.30 4.98 5.49 0.44", "O 122 (Ga2Zn) 2.76 3.98 4.17 3.79 4.38 0.36", "O 106 (Ga2Zn) 2.76 5.42 5.39 4.95 5.59 0.67", "O 108 (GaZn2, was GaZn3) 2.80 3.76 4.09 3.85 4.25 0.20", "O 91 (Ga3) 2.84 5.75 5.72 5.36 5.93 0.83", "Ga 36 (4 O) 2.96 -23.2 -18.7 -18.8 -19.4 0.90", "Ga 38 (4 O) 2.99 12.3 13.8 13.8 14.4 0.39", "O 161 (Ga2Zn) 3.11 -4.40 -4.42 -4.12 -4.60 0.83", "Ga 8 (4 O) 3.17 15.8 15.2 15.3 15.9 0.73", "Ga 34 (5 O, was 4 O) 3.23 -18.1 -7.5 -7.5 -7.7 0.62", "O 137 (Ga2Zn) 3.27 4.69 4.19 3.94 4.32 0.22", "O 164 (Ga3) 3.35 3.95 4.07 3.78 4.20 0.19", "Ga 42 (5 O) 3.66 25.1 30.3 30.6 31.0 0.57", "Zn 48 (3 O, was 4 O) 3.69 34.8 36.4 37.1 36.6 0.54"]}, "run_times": ["r²SCAN ground state, with core levels and field gradients, in VASP, 2 runs (168 atoms): 389 to 568 s each on 16 vCPUs (AMD EPYC).", "LAK ground state, with core levels and field gradients, in VASP (168 atoms): 576 s on 16 vCPUs (AMD EPYC).", "HSE06 ground state, with core levels and field gradients, in VASP (168 atoms): 4,197 s on 16 vCPUs (AMD EPYC)."]}